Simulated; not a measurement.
{"formula": "Cu2ZnGeTe3S", "space_group": "Cm", "property": "Seebeck coefficient against doping and temperature", "of": {"carriers": "electrons"}, "method": {"name": "Boltzmann equation at a constant relaxation time, on r²SCAN's bands with spin–orbit coupling and without rVV10", "program": "The DFT code and BoltzTraP2 26.3.1", "known_error": "In our tests on six undoped semimetals at 300 K, it had the wrong sign in four, and missed the measured coefficients by 9 to 177 μV/K. In later tests with the DFT code on ScAs and WSi₂, whose bands overlap by over 1 eV, it had the right signs, and missed their small coefficients by up to 7 μV/K. In our tests on 18 doped crystals with gaps under 1 eV in r²SCAN, it missed 76 measured coefficients by 24 μV/K in the median, and nine in ten by under 100."}, "notes": ["BoltzTraP2 interpolated the bands from 583 k-points that symmetry leaves distinct, and misses further points near the edges by about 2 meV.", "Each mass is that of one parabolic band with as many electrons and the same conductivity or Seebeck coefficient. Those are of the electrons alone, and count the undoped crystal's own among them.", "The values without an axis are for grains of all orientations side by side. In so low a symmetry the axes are the conductivity's principal ones, which are found anew at each doping and temperature.", "While one sign of carrier conducts, the coefficient depends on how the relaxation time changes with energy, and not on its length. The second set of values has scattering in proportion to the density of states, which in doped crystals missed measurements by more, nearly always falling short, and sometimes had the wrong sign. Among undoped semimetals it had the measured sign in CoSi, NbP, NbAs, TaAs and ScAs, but on r²SCAN's bands not in Fe₂VAl.", "Doping only moves the Fermi level in the static crystal's bands, which is crude at 10²¹ per cm³. Phonon drag and polarons are left out, and whether the crystal can be so doped or so heated isn't calculated.", "The remaining notes are on the crystal's structure and ground state.", "r²SCAN+rVV10 puts Cu's and Ag's filled d levels too high, so such a compound's gap is typically 0.6 to 1.1 eV too narrow, and can close."], "caution": "Some of these results are doubtful; see the notes after them.", "structure": {"cell": {"a": 8.185, "b": 8.263, "c": 7.051, "beta": 124.96}, "sites": [["Cu", "4b", 0, 0.2235, 0], ["Zn", "2a", 0.4655, 0, 0.4591], ["Ge", "2a", 0.0059, 0, 0.4673], ["Te", "2a", 0.613, 0, 0.2034], ["Te", "4b", 0.1221, 0.2503, 0.7407], ["S", "2a", 0.112, 0, 0.2246]], "relaxed_in": "r²SCAN+rVV10", "starting_structure": "a calculated one from the Open Quantum Materials Database"}, "values": {"net_doping_per_cm3": [1e+18, 1e+19, 1e+20, 1e+21], "seebeck_coefficient_microvolt_per_K": {"300 K": [-2, -33, -61, -25], "600 K": [-12, -34, -104, -53], "900 K": [-12, -25, -104, -75]}, "seebeck_coefficient_with_scattering_by_density_of_states_microvolt_per_K": {"300 K": [-56, -57, -8, 17], "600 K": [-56, -54, -24, 27], "900 K": [-50, -49, -36, 26]}, "seebeck_coefficient_by_axis_microvolt_per_K": {"best conducting": {"300 K": [34, -7, -61, -32], "600 K": [24, -3, -103, -62], "900 K": [18, 4, -98, -85]}, "second": {"300 K": [-70, -77, -63, -25], "600 K": [4, -102, -113, -53], "900 K": [-87, -96, -134, -78]}, "third": {"300 K": [-1, -26, -60, -5], "600 K": [-90, -16, -93, -23], "900 K": [14, 4, -73, -39]}}, "conductivity_over_relaxation_time_1e18_per_ohm_m_s": {"300 K": [2.0, 2.1, 8.0, 41], "600 K": [3.6, 3.7, 7.9, 40], "900 K": [6.3, 6.4, 8.7, 38]}, "conductivity_over_relaxation_time_by_axis_1e18_per_ohm_m_s": {"best conducting": {"300 K": [2.8, 2.8, 9.9, 58], "600 K": [5.1, 5.1, 9.8, 56], "900 K": [8.7, 8.7, 11, 52]}, "second": {"300 K": [1.6, 1.9, 8.2, 46], "600 K": [3.0, 3.2, 8.1, 44], "900 K": [5.2, 5.4, 8.7, 42]}, "third": {"300 K": [1.5, 1.6, 5.9, 20], "600 K": [2.9, 3.0, 5.7, 20], "900 K": [5.0, 5.0, 6.3, 19]}}, "undoped_seebeck_coefficient_microvolt_per_K": {"300 K": 1, "600 K": -10, "900 K": -10}, "undoped_seebeck_coefficient_with_scattering_by_density_of_states_microvolt_per_K": {"300 K": -56, "600 K": -56, "900 K": -50}, "undoped_seebeck_coefficient_by_axis_microvolt_per_K": {"best conducting": {"300 K": 38, "600 K": 26, "900 K": 20}, "second": {"300 K": 2, "600 K": 6, "900 K": -86}, "third": {"300 K": -68, "600 K": -89, "900 K": 16}}, "undoped_conductivity_over_relaxation_time_1e18_per_ohm_m_s": {"300 K": 2.0, "600 K": 3.6, "900 K": 6.3}, "undoped_conductivity_over_relaxation_time_by_axis_1e18_per_ohm_m_s": {"best conducting": {"300 K": 2.9, "600 K": 5.1, "900 K": 8.7}, "second": {"300 K": 1.5, "600 K": 3.0, "900 K": 5.2}, "third": {"300 K": 1.5, "600 K": 2.9, "900 K": 5.0}}, "undoped_carriers_of_each_sign_per_cm3": {"300 K": 1.2e+19, "600 K": 2.6e+19, "900 K": 5.4e+19}, "fermi_level_above_the_conduction_band_bottom_eV": {"300 K": [0.07, 0.08, 0.24, 0.55], "600 K": [0.09, 0.1, 0.22, 0.54], "900 K": [0.1, 0.11, 0.19, 0.51]}, "conductivity_mass_in_electron_masses": {"300 K": [0.28, 0.29, 0.35, 0.68], "600 K": [0.32, 0.33, 0.37, 0.7], "900 K": [0.39, 0.39, 0.42, 0.75]}, "seebeck_mass_in_electron_masses": {"300 K": [0.25, 0.26, 0.45, 0.84], "600 K": [0.34, 0.35, 0.46, 0.89], "900 K": [0.45, 0.46, 0.52, 0.86]}, "highest_power_factor_over_relaxation_time_1e10_W_per_m_K2_s": {"300 K": 3.2, "600 K": 11, "900 K": 21}, "doping_at_that_power_factor_per_cm3": {"300 K": 2e+20, "600 K": 1e+21, "900 K": 7e+20}, "seebeck_coefficient_at_that_power_factor_microvolt_per_K": {"300 K": -53, "600 K": -53, "900 K": -85}, "with_a_coefficient_of_at_least_100_microvolt_per_K": {"highest_power_factor_over_relaxation_time_1e10_W_per_m_K2_s": {"600 K": 9.5, "900 K": 21}, "doping_at_that_power_factor_per_cm3": {"600 K": 1e+20, "900 K": 4e+20}, "seebeck_coefficient_at_that_power_factor_microvolt_per_K": {"600 K": -100, "900 K": -101}}, "overlap_of_these_bands_eV": 0.09}, "ground_state": {"method": "r²SCAN+rVV10", "program": "dft", "energy_above_hull_meV_per_atom": 61, "magnetic_order": "none"}, "notes_on_the_results": {"notes": ["The undoped crystal's own electrons and holes change the coefficient by 10 μV/K or more up to 10¹⁹ per cm³ at 300 K, up to 10²⁰ at 600 K and up to 10²⁰ at 900 K, and the second set's often at heavier doping and lower temperature too. Those values hang on the overlap, and on giving electrons and holes the same relaxation time. r²SCAN can close a real gap. HSE06 gives these bands a gap of 0.41 eV.", "The bands have an overlap of 0.09 eV, against a gap or overlap of under 0.05 eV without spin–orbit coupling. A narrow gap or an overlap can change much with the method, and these results with it.", "Within 0.3 eV of their bottom, the conduction bands have minima at the zone-boundary point k = (1, 0, −0.5) (one valley), at the zone-boundary point k = (0, 1, 0) (one valley, 0.19 eV higher) and at a point near k = (0.03, 0, 0) (one valley, in one spin–orbit branch, 0.23 eV higher). Here k is in the reciprocal axes of the conventional cell. Valleys with a barrier of under 15 meV between them count as one. Where the coupling parts the spins, a valley that is named for a point may lie beside it.", "If the real crystal has a gap, even HSE06 may leave it too narrow or closed, since the structure was relaxed without one, which can move the bonds that set it.", "The undoped values hang on the overlap, and the coefficient above all on the assumption that electrons and holes have the same relaxation time. At 300 K the two sets disagree even in its sign, so the bands alone don't settle it.", "The highest power factor is sought among the dopings of 10¹⁷ to 10²¹ per cm³ that give the coefficient the carriers' own sign, and leave the Fermi level within 0.5 eV of the overlap. At 600 K it is still rising at one of those limits. At 300, 600 and 900 K its coefficient is under 100 μV/K in size, so the carriers' own conduction of heat would leave a poor thermoelectric."]}, "run_times": {"this_property": ["r²SCAN single point, 2 runs (8 atoms): 25 s (60 k-points) and 35 s (200 k-points) on 4 vCPUs (Intel Xeon).", "r²SCAN single point with band energies, 3 runs (8 atoms, 128 k-points): from 25 s (bands at 14 k-points) to 1.8 min (bands at 1,053 k-points) on 4 vCPUs (Intel Xeon), summing to 3.3 min.", "r²SCAN+SOC single point with band energies, 4 runs (8 atoms, 100 k-points): from 30 s (bands at 63 k-points) to 85 s (bands at 220 k-points) on 16 vCPUs (AMD EPYC), summing to 3.7 min.", "BoltzTraP2, band interpolation and Boltzmann transport (8 atoms, 8 bands, 583 irreducible k-points): 21 s on 4 vCPUs (AMD EPYC).", "BoltzTraP2, band interpolation and search for valleys (8 atoms, 8 bands, 583 irreducible k-points): 23 s on 4 vCPUs (AMD EPYC).", "Together these used 79 vCPU-minutes."]}}